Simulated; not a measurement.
{"step": "chain-C6* → CCCCC* + C*", "abbreviations": {"chain-C6": "a chain of bare carbon atoms, C6"}, "face": "Mo(321)", "about": "Part of a survey of atoms and small clusters of C, B, Si and P, some with N or O, which a precursor or co-reactant might leave in the thermal atomic layer deposition of Mo on itself. The slab was cut from the crystal at rev-vdW-DF2's lattice (a = 3.149 Å), and is 8.2 Å thick, with its lowest 45% of atoms held. It has narrow (110) terraces, between close-packed steps. In rev-vdW-DF2's tests of this slab with Cl, CO and an adatom, a finer k-mesh than the energies' moved an energy of adsorption by up to 0.02 eV (0.9%), a wider cell (where the site was the same) by 0.010 eV (0.5%), and more held layers by 0.007 eV (0.4%), where the percentages are of those energies' mean size.", "method": "Plane-wave PAW DFT in our DFT code. rev-vdW-DF2 made the structures and vibrations, from starts that learned potentials proposed, and r²SCAN+rVV10, optB88-vdW and RPBE are single points on those structures. optB88-vdW is close kin to rev-vdW-DF2, so their agreement shows little, and RPBE has no dispersion, so it binds large fragments too weakly. A star marks what is adsorbed. Each fragment is alone in its cell on a clean face, where a film that grows is crowded and rough. Energies are electronic, with no zero-point energy unless they say so. The slab is Mo66, with its lowest 30 atoms held, in a cell of 1.11 nm² by 22.5 Å, with a dipole correction. Its k-mesh is 2×2 shifted for structures and 3×3 for energies, which are extrapolated from a Gaussian smearing of 0.2 eV. Each energy had a search for lower electronic states. rev-vdW-DF2's also tested for a magnet, and the other methods have spin only where it found one. Wavenumbers are with the slab held still, so by the reduced mass the stretch of a bond to one of its atoms is too low, by up to about half where that atom is much the lighter. Reactants and products are each at their lowest found, and apart, from runs that aren't among those timed here. Atoms count as bonded within 1.22 times the sum of their covalent radii plus 0.1 Å, and hollows of different stacking aren't told apart.", "search": "The learned potential PET-MAD began 18 scans and 40 guesses with the bonds half made, and refined the lowest, which it also tried at 24 other places. Another learned potential climbed from 32 copies of the lowest tops. DFT tried 1 of the lowest paths, and a lower one may exist. Moves between sites and conformers are taken to be faster than the step. One calculator jumped between all these structures, which is the likely cause of any warning on its trajectory's energy.", "known_errors": ["Against 15 barriers of small molecules on Ru, Rh, Ir and NiAl, derived from measurements (three are those of functionals that match molecular beams, one of them RPBE), the mean absolute error was 0.41 eV (46% of the mean size) in rev-vdW-DF2, 0.50 (55%) in r²SCAN+rVV10, 0.35 (39%) in optB88-vdW and 0.16 (18%) in RPBE. On average rev-vdW-DF2 put the 7 from the gas 0.56 eV (77%) too low, the 5 splittings on the surface 0.29 eV (31%) too low and the 3 recombinations 0.28 eV (22%) too high. In rev-vdW-DF2, 29 differences between them of over 0.2 eV (0.87 on average) were 58% off, and 86% had the right sign. So rev-vdW-DF2 missed our pass mark (0.2 eV and 25%, with differences under 50% off and 85% right in sign). RPBE met it. Trends between faces are barely tested. No measured case had a halogen, a precursor or a large ligand, or was on Mo or a silicide.", "No measured case had B, Si, P, a bare cluster or a C–C scission, and the error in an energy of formation grows with each atom.", "A random 162 steps were searched again on PET-MAD alone, about three times as hard and from another seed. In rev-vdW-DF2 its top was over 0.1 eV lower (about 14% of a typical barrier) in 24, and that much higher in 11. Only 10 of the lower ones were converged saddles that lead to the products, and those were at most 0.5 eV lower.", "As a test of the program alone, VASP made r²SCAN+rVV10 single points on the same structures for 1099 steps of smaller fragments without spin. Its barriers differed from our DFT code's by a mean 0.004 eV (0.6% of their mean size), and by at most 0.03."], "outcome": "The top is a saddle that was converged on DFT's forces, with a negative curvature along its mode. DFT relaxations from its two sides gave the structures before and after it. Those could stop at 0.05 eV/Å, so either may be a shelf and no true minimum.", "top_above_the_reactants_eV": {"rev-vdW-DF2": 1.11, "r²SCAN+rVV10": 1.18, "optB88-vdW": 1.09, "RPBE": 1.12, "range": "0.09 eV, 8% of their mean size (0.09 eV without RPBE)"}, "reaction_energy_eV": {"rev-vdW-DF2": -0.33, "r²SCAN+rVV10": -0.34, "optB88-vdW": -0.33, "RPBE": -0.31, "range": "0.03 eV, 9% of their mean size (0.01 eV without RPBE)", "signs": "agree"}, "rates": {"about": "By transition-state theory, at kT/h over the highest in free energy of the top and the two sides, with no tunnelling, diffusion or count of equivalent paths. Where two fragments meet, a constant is per site, and is to be multiplied by both coverages. The adsorbate's atoms vibrate harmonically on a rigid slab, with imaginary modes and those under 50 cm⁻¹ raised to that, which understates the entropy of what is loosely bound.", "°C": [200, 300, 400], "forward": {"rev-vdW-DF2_zero_point_change_to_the_top_eV": -0.03, "rev-vdW-DF2_prefactor_over_the_top_at_300_°C_per_s": "4.6e+12", "log10_rate_constant_per_s": {"rev-vdW-DF2": [1.1, 3.1, 4.6], "r²SCAN+rVV10": [0.4, 2.5, 4.1], "optB88-vdW": [1.4, 3.4, 4.8], "RPBE": [1.0, 3.1, 4.5], "range": [1.0, 0.9, 0.7], "range_without_RPBE": [1.0, 0.9, 0.7]}}, "backward": {"rev-vdW-DF2_zero_point_change_to_the_top_eV": -0.01, "rev-vdW-DF2_prefactor_over_the_top_at_300_°C_per_s": "7.4e+12", "log10_rate_constant_per_s": {"rev-vdW-DF2": [-2.4, 0.3, 2.2], "r²SCAN+rVV10": [-3.3, -0.4, 1.6], "optB88-vdW": [-2.1, 0.5, 2.4], "RPBE": [-2.3, 0.4, 2.3], "range": [1.2, 0.9, 0.8], "range_without_RPBE": [1.2, 0.9, 0.8]}}}, "in_rev-vdW-DF2": {"apart": {"chain-C6*": "C to 3 Mo (×3); C to 4 Mo (×3)", "C*": "C to 4 Mo", "CCCCC*": "C to 4 Mo (×3); C to 3 Mo (×2)"}, "along_the_path": {"before": {"eV_against_the_top_on_the_structures_mesh": -1.06, "parting_C1–C2_Å": 1.45, "bonded": "C to 3 Mo (×3); C to 4 Mo (×3)"}, "top": {"eV_against_the_top_on_the_structures_mesh": 0.0, "parting_C1–C2_Å": 2.23, "bonded": "C to 3 Mo (×4); C to 4 Mo (×2)"}, "after": {"eV_against_the_top_on_the_structures_mesh": -0.22, "parting_C1–C2_Å": 2.94, "bonded": "C to 3 Mo (×5); C to 4 Mo"}}, "at_the_top": {"bonds_to_the_slab_Å": {"C1–Mo(s)": [2.01, 2.02, 2.05], "C2–Mo(s)": [2.06, 2.18, 2.65, 2.69], "C3–Mo(s)": [2.26, 2.26, 2.33], "C4–Mo(s)": [2.25, 2.34, 2.46], "C5–Mo(s)": [2.25, 2.26, 2.27], "C6–Mo(s)": [2.15, 2.17, 2.24, 2.25]}, "own_bonds_Å": {"C2–C3": 1.42, "C3–C4": 1.51, "C4–C5": 1.46, "C5–C6": 1.44}, "bader_charge_e": -3.81, "bader_charges_e": {"C1": -0.99, "C2": -0.56, "C3": -0.52, "C4": -0.4, "C5": -0.51, "C6": -0.84}, "work_function_eV": {"clean": 4.45, "with_it": 4.83}, "d_band_centre_of_the_bonded_atoms_when_clean_eV": -0.2, "largest_move_of_a_slab_atom_Å": 0.29, "wavenumbers_cm-1": "273i 281 334 357 395 400 426 441 461 491 515 523 546 562 813 1018 1118 1146", "structure_Å": "C1 0.00 0.00 0.62; C2 2.21 -0.17 0.36; C3 2.43 -1.54 0.65; C4 3.87 -1.96 0.52; C5 4.34 -3.33 0.68; C6 5.63 -3.69 0.16; Mo(s) 0.33 0.73 -1.27; Mo(s) -1.97 -0.02 0.13; Mo(s) 0.20 -1.93 0.09; Mo(s) 2.31 -1.17 -1.58; Mo(s) 3.19 1.34 -0.63; Mo(s) 2.20 -3.71 0.03; Mo(s) 4.36 -2.97 -1.54; Mo(s) 5.17 -0.53 -0.64; Mo(s) 4.30 -5.49 0.03; Mo(s) 6.35 -4.91 -1.47; Mo(s) 7.21 -2.47 -0.64"}}, "run_times": ["a search for a fragment's poses with the learned potential PET-MAD (72 atoms): 584 s on 16 vCPUs (Intel Xeon).", "a search for a step's saddles with the learned potential PET-MAD (72 atoms): 377 s on 16 vCPUs (Intel Xeon).", "rev-vdW-DF2 search for a saddle and its ends in our DFT code, with the learned potential PET-MAD choosing the steps (72 atoms): 897 s on 16 vCPUs (Intel Xeon).", "rev-vdW-DF2 relaxation of a slab in our DFT code (66 atoms): 29 s on 16 vCPUs (AMD EPYC).", "rev-vdW-DF2 single point on a slab in our DFT code, with a search for lower electronic states, 3 runs (66 to 72 atoms): 15 to 372 s each on 16 vCPUs (AMD EPYC).", "r²SCAN+rVV10 single point on a slab in our DFT code, with a search for lower electronic states, 2 runs (66 to 72 atoms): 109 to 147 s each on 16 vCPUs (AMD EPYC).", "optB88-vdW single point on a slab in our DFT code, with a search for lower electronic states, 2 runs (66 to 72 atoms): 31 to 66 s each on 16 vCPUs (AMD EPYC).", "RPBE single point on a slab in our DFT code, with a search for lower electronic states, 2 runs (66 to 72 atoms): 29 to 37 s each on 16 vCPUs (AMD EPYC).", "searches for saddles and their ends with a learned potential, and not DFT (72 atoms): 25 s on one shared H100.", "rev-vdW-DF2 force constants of an adsorbate by finite differences in our DFT code (72 atoms): 509 s on 16 vCPUs (AMD EPYC)."]}